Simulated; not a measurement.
{"material": "amorphous Ga₀.₉Si₀.₁O₁.₅₅ on monolayer MoS₂", "family": "amorphous insulators on monolayer channels", "design": {"channel": "MoS2", "host": "Ga", "guest": "Si", "share": 0.1, "nitrogen": 0}, "what": "one periodic stack of amorphous Ga₀.₉Si₀.₁O₁.₅₅ and monolayer MoS₂, with two interfaces", "formula": "Ga48Mo12H8O86S24Si5", "method": "A stack is periodic, with one perfect trigonal prismatic sheet of 12 formula units between the two faces of a film of the insulator. The film was melted and quenched alone by the learned potential PET-MAD, with every mass set to 25 u, and four hydrogens on each face, which extra anions balance (two H₂O in an oxide). Restraints kept it within 21 Å, the anions apart, and each hydrogen on an anion near its face. That potential, with D3's dispersion, laid the sheet on the film and set the stack's height. Then r²SCAN+rVV10 relaxed its atoms for up to about eight steps at Γ, and r²SCAN at one other k-point lined up the sheet and the film's middle by the potentials at their atoms. The insulator's edges are medians over 6 cells of the glass alone, which PET-MAD quenched and r²SCAN relaxed. They are from PBE0 with 1/ε∞ of exact exchange, in one snapshot of PET-MAD's zero-point and 300 K vibrations. The sheet is cut from the 2H crystal, as r²SCAN+rVV10 relaxes that. Its edges are the free sheet's in HSE06, each moved as spin–orbit coupling moves r²SCAN's. The code is our DFT code, but for the crystal, the spin–orbit shifts and the glass's ε∞, which are VASP's.", "check_against_measurements": {"summary": "This method failed its check, against 20 barriers for holes by photoemission on MoS₂ and WS₂ of one or more layers. A change of insulator was 1.31 eV off (root mean square), where 0.5 was allowed and predicting no change gives 1.28. The values were 1.0 eV off, and the worst, one each of TiO₂ and ZnO, 2.5 eV. Three changes of channel on silica were 0.95 eV off, against 0.57. Six conduction edges by internal photoemission were from 0.4 eV too low to 1.4 eV too high. These figures are from before hydrogen was tethered to the anions in the melt. The channel's gap, which the barrier for electrons subtracts, is unchecked, as are the density, the permittivity and the bonds.", "properties": {}}, "caveats": ["The barriers rest on the dipoles of the film's faces, which the potential and the assumed amount of hydrogen set, and the standard errors leave that out. The potential feels no long-range field, and nothing keeps a film unpolarised. So a stack's barriers are for the film's middle, between faces whose own can differ by 2 eV. An insulator that is grown on a sheet may meet it quite differently, and its screening of the sheet's gap isn't included.", "A stack has a gap if r²SCAN gives it over 0.3 eV at its one k-point. The others are averaged in, and the mean is unsound if they are the majority.", "By our own rule, a cell is partly crystallised if its cations' strongest Bragg peak is over half a perfect crystal's. Glassy ones have 0.15 to 0.4 of it, and some lie between.", "The hybrid's gaps of these glasses can miss those of real films by about 2 eV either way. Silica's is 9.9 eV against a measured 8.9 (Afanas'ev and Stesmans, 2000).", "The quick quench leaves defects in some films, such as molecules of water, or silicon with under four anions."], "this_stack": {"electron_barrier_ev": 0.129, "hole_barrier_ev": 2.946, "r2scan_gap_at_one_k_point_ev": 1.871}, "mean_of_all_stacks": {"electron_barrier_ev": 0.382, "hole_barrier_ev": 2.694, "percent_with_a_gap": 100.0}, "partly_crystallised": false, "strongest_bragg_peak_of_the_cations": 0.216, "closest_pair_across_without_hydrogen": {"atoms": "S–O", "angstrom": 3.02}, "hydrogens_on_no_anion": 0, "oxygens_with_two_or_more_hydrogens": 0, "silicons_with_under_four_anions": 0, "quench_ps": 15.3, "structure_from_learned_potential": {"lattice_angstrom": [[11.0, 0.0, 0.0], [-5.5, 9.526, 0.0], [0.0, 0.0, 25.304]], "sites_fractional": [["Mo", 0.1604, 0.6545, 0.0579], ["S", 0.83, 0.3234, 0.998], ["S", 0.8283, 0.3227, 0.1206], ["Mo", 0.3276, 0.9896, 0.0585], ["S", 0.9939, 0.6545, 0.9968], ["S", 0.9953, 0.6565, 0.12], ["Mo", 0.1625, 0.157, 0.059], ["S", 0.8292, 0.823, 0.9964], ["S", 0.8282, 0.8229, 0.1178], ["Mo", 0.3287, 0.4896, 0.059], ["S", 0.9977, 0.1578, 0.9973], ["S", 0.9954, 0.1557, 0.1201], ["Mo", 0.4951, 0.8221, 0.0578], ["S", 0.1624, 0.4884, 0.9973], ["S", 0.162, 0.4902, 0.1203], ["Mo", 0.4945, 0.3235, 0.0587], ["S", 0.1625, 0.9914, 0.9971], ["S", 0.1615, 0.9894, 0.12], ["Mo", 0.6609, 0.6552, 0.0576], ["S", 0.3278, 0.3236, 0.9976], ["S", 0.3285, 0.3237, 0.1207], ["Mo", 0.8297, 0.9908, 0.0578], ["S", 0.494, 0.6549, 0.9967], ["S", 0.4964, 0.6572, 0.1196], ["Mo", 0.6618, 0.1566, 0.0588], ["S", 0.3276, 0.8227, 0.9967], ["S", 0.3267, 0.8212, 0.1187], ["Mo", 0.8283, 0.4895, 0.0588], ["S", 0.4942, 0.1565, 0.9976], ["S", 0.4948, 0.1565, 0.1201], ["Mo", 0.9961, 0.8227, 0.0578], ["S", 0.6619, 0.4885, 0.9968], ["S", 0.6617, 0.4906, 0.12], ["Mo", 0.9961, 0.3227, 0.0591], ["S", 0.6621, 0.9908, 0.9967], ["S", 0.6625, 0.9897, 0.1194], ["O", 0.8737, 0.9886, 0.4162], ["Ga", 0.4321, 0.2775, 0.7457], ["O", 0.2449, 0.2298, 0.6038], ["O", 0.1733, 0.0693, 0.4984], ["Ga", 0.8615, 0.0387, 0.4844], ["O", 0.4576, 0.0438, 0.5035], ["Ga", 0.5793, 0.3007, 0.8563], ["O", 0.6653, 0.2128, 0.8923], ["O", 0.3294, 0.3676, 0.292], ["O", 0.6211, 0.7395, 0.569], ["O", 0.3086, 0.7379, 0.8454], ["O", 0.617, 0.4177, 0.4771], ["O", 0.7646, 0.431, 0.8421], ["Ga", 0.32, 0.8177, 0.2694], ["Ga", 0.4661, 0.6965, 0.3611], ["Ga", 0.0942, 0.697, 0.7298], ["O", 0.1524, 0.8197, 0.5085], ["Ga", 0.4356, 0.3047, 0.6165], ["Ga", 0.285, 0.9925, 0.4743], ["O", 0.659, 0.9633, 0.4903], ["O", 0.9178, 0.2382, 0.4636], ["O", 0.9035, 0.6282, 0.4579], ["Ga", 0.8081, 0.7874, 0.5857], ["O", 0.9064, 0.9054, 0.7257], ["O", 0.1374, 0.1934, 0.3899], ["O", 0.5853, 0.362, 0.354], ["O", 0.0612, 0.6685, 0.804], ["O", 0.861, 0.4193, 0.3779], ["O", 0.1126, 0.8519, 0.6926], ["Ga", 0.7514, 0.436, 0.3099], ["Ga", 0.6238, 0.1169, 0.7683], ["Ga", 0.7545, 0.6951, 0.3008], ["Ga", 0.1009, 0.0866, 0.5637], ["Ga", 0.5589, 0.2844, 0.4197], ["Ga", 0.1652, 0.3176, 0.6463], ["O", 0.6403, 0.1736, 0.4208], ["O", 0.1316, 0.5818, 0.6885], ["O", 0.5641, 0.874, 0.3914], ["O", 0.8607, 0.391, 0.5437], ["Ga", 0.1772, 0.5625, 0.3267], ["O", 0.8214, 0.1517, 0.3465], ["Ga", 0.8895, 0.2577, 0.2818], ["O", 0.0476, 0.1259, 0.6739], ["O", 0.6864, 0.6025, 0.7621], ["O", 0.7685, 0.919, 0.8184], ["O", 0.1062, 0.9002, 0.3962], ["Ga", 0.9423, 0.6071, 0.3907], ["O", 0.0444, 0.3617, 0.6078], ["Ga", 0.1061, 0.0222, 0.7385], ["O", 0.1511, 0.4172, 0.8164], ["O", 0.806, 0.217, 0.7944], ["O", 0.5306, 0.3754, 0.6848], ["O", 0.3372, 0.9004, 0.4206], ["Ga", 0.9868, 0.3295, 0.5311], ["O", 0.3719, 0.1641, 0.4291], ["O", 0.4789, 0.6299, 0.478], ["O", 0.548, 0.0968, 0.6996], ["Ga", 0.5429, 0.7907, 0.5189], ["O", 0.0645, 0.1604, 0.78], ["Ga", 0.5006, 0.4802, 0.5057], ["O", 0.1425, 0.6487, 0.2612], ["Ga", 0.2853, 0.5198, 0.4594], ["O", 0.0046, 0.4751, 0.8905], ["O", 0.0264, 0.9066, 0.592], ["O", 0.0743, 0.374, 0.3135], ["Ga", 0.3128, 0.5955, 0.6974], ["Ga", 0.4574, 0.0002, 0.5728], ["Ga", 0.5267, 0.617, 0.6242], ["O", 0.1316, 0.6805, 0.3723], ["Ga", 0.8823, 0.9885, 0.263], ["O", 0.3165, 0.9312, 0.6242], ["O", 0.8471, 0.8114, 0.2385], ["O", 0.7679, 0.0439, 0.7053], ["O", 0.6796, 0.9139, 0.2861], ["Ga", 0.7223, 0.534, 0.691], ["O", 0.709, 0.6564, 0.6469], ["O", 0.3599, 0.6928, 0.3046], ["O", 0.2848, 0.9198, 0.3171], ["O", 0.8401, 0.6493, 0.5526], ["O", 0.2932, 0.1165, 0.7124], ["Ga", 0.9662, 0.785, 0.5029], ["O", 0.3384, 0.3347, 0.7885], ["O", 0.5807, 0.6276, 0.3448], ["O", 0.8428, 0.8699, 0.3334], ["O", 0.5352, 0.2248, 0.7885], ["O", 0.1941, 0.3847, 0.7168], ["Ga", 0.6361, 0.9286, 0.6529], ["O", 0.655, 0.5158, 0.2684], ["O", 0.9002, 0.1449, 0.2326], ["Ga", 0.3442, 0.9807, 0.6968], ["O", 0.8071, 0.9317, 0.6288], ["O", 0.4578, 0.3312, 0.891], ["O", 0.2928, 0.555, 0.3898], ["Ga", 0.7945, 0.4919, 0.5123], ["O", 0.4947, 0.7538, 0.6621], ["Si", 0.2195, 0.8569, 0.3733], ["Si", 0.3917, 0.7969, 0.7891], ["O", 0.1527, 0.517, 0.5045], ["O", 0.8699, 0.6303, 0.3295], ["O", 0.3004, 0.8336, 0.7443], ["Ga", 0.7419, 0.9584, 0.3603], ["O", 0.7954, 0.3936, 0.6536], ["Si", 0.1909, 0.3305, 0.7769], ["Ga", 0.0146, 0.9946, 0.3701], ["O", 0.1243, 0.8269, 0.8917], ["Ga", 0.1618, 0.2646, 0.32], ["Ga", 0.1208, 0.8274, 0.621], ["O", 0.6306, 0.0508, 0.6047], ["Si", 0.0625, 0.8096, 0.8327], ["Ga", 0.8853, 0.1026, 0.8102], ["Ga", 0.5025, 0.4468, 0.3137], ["O", 0.5146, 0.4654, 0.5763], ["Ga", 0.2384, 0.2092, 0.4468], ["O", 0.458, 0.9312, 0.2259], ["O", 0.3126, 0.3735, 0.4818], ["Ga", 0.1491, 0.5662, 0.8467], ["Ga", 0.834, 0.2562, 0.4052], ["O", 0.0566, 0.0783, 0.301], ["Ga", 0.8554, 0.3204, 0.8627], ["O", 0.8903, 0.5796, 0.7263], ["O", 0.8711, 0.8812, 0.5134], ["Ga", 0.1956, 0.6861, 0.5367], ["O", 0.0794, 0.6522, 0.5952], ["Ga", 0.7799, 0.7903, 0.7814], ["O", 0.8917, 0.7456, 0.8303], ["Ga", 0.5366, 0.9899, 0.4435], ["O", 0.3929, 0.6645, 0.7616], ["O", 0.988, 0.1543, 0.5397], ["O", 0.9134, 0.1798, 0.8794], ["Ga", 0.6539, 0.2149, 0.6407], ["O", 0.1393, 0.9466, 0.7976], ["Ga", 0.9871, 0.4805, 0.635], ["O", 0.5311, 0.9452, 0.7984], ["O", 0.8091, 0.3564, 0.2633], ["Ga", 0.8262, 0.5695, 0.7953], ["Si", 0.8867, 0.0093, 0.6833], ["O", 0.5106, 0.1979, 0.5974], ["O", 0.388, 0.7959, 0.546], ["O", 0.3377, 0.5014, 0.6399], ["H", 0.6301, 0.9566, 0.2697], ["H", 0.4825, 0.8778, 0.2025], ["H", 0.0564, 0.6517, 0.2592], ["H", 0.8103, 0.779, 0.2034], ["H", 0.8549, 0.1063, 0.9039], ["H", 0.2151, 0.8324, 0.8923], ["H", 0.3964, 0.3383, 0.8652], ["H", 0.6211, 0.1198, 0.9071]]}, "structure_after_r2scan": {"lattice_angstrom": [[11.0, 0.0, 0.0], [-5.5, 9.526, 0.0], [0.0, 0.0, 25.304]], "sites_fractional": [["Mo", 0.1458, 0.6216, 0.0595], ["S", 0.8161, 0.2907, 0.9989], ["S", 0.8135, 0.2899, 0.1221], ["Mo", 0.3137, 0.9565, 0.0599], ["S", 0.98, 0.6227, 0.9978], ["S", 0.9803, 0.6231, 0.1216], ["Mo", 0.1476, 0.123, 0.0604], ["S", 0.8144, 0.7895, 0.9972], ["S", 0.8121, 0.7878, 0.1191], ["Mo", 0.3133, 0.4562, 0.0601], ["S", 0.9816, 0.1237, 0.9985], ["S", 0.9797, 0.121, 0.1215], ["Mo", 0.4803, 0.7893, 0.0589], ["S", 0.1467, 0.4551, 0.9983], ["S", 0.147, 0.4565, 0.1222], ["Mo", 0.4802, 0.2898, 0.0595], ["S", 0.1479, 0.9581, 0.9986], ["S", 0.1471, 0.9555, 0.122], ["Mo", 0.6457, 0.6214, 0.0585], ["S", 0.3125, 0.2895, 0.9985], ["S", 0.3144, 0.29, 0.122], ["Mo", 0.8135, 0.9564, 0.059], ["S", 0.4785, 0.6214, 0.9973], ["S", 0.4814, 0.6237, 0.121], ["Mo", 0.6472, 0.1236, 0.0598], ["S", 0.3123, 0.789, 0.9977], ["S", 0.3129, 0.788, 0.1206], ["Mo", 0.8139, 0.4567, 0.0599], ["S", 0.4797, 0.1226, 0.9981], ["S", 0.4805, 0.1239, 0.1214], ["Mo", 0.9814, 0.7896, 0.0594], ["S", 0.6473, 0.4548, 0.9973], ["S", 0.6465, 0.4566, 0.1211], ["Mo", 0.9808, 0.2896, 0.0607], ["S", 0.6471, 0.9575, 0.9973], ["S", 0.6472, 0.956, 0.1208], ["O", 0.8788, 0.0006, 0.4162], ["Ga", 0.4341, 0.2804, 0.7454], ["O", 0.2494, 0.2347, 0.6047], ["O", 0.1783, 0.0784, 0.4981], ["Ga", 0.8654, 0.0468, 0.4845], ["O", 0.4612, 0.0524, 0.5031], ["Ga", 0.5789, 0.3014, 0.8561], ["O", 0.6646, 0.2136, 0.8919], ["O", 0.3337, 0.3841, 0.2928], ["O", 0.6226, 0.7465, 0.5681], ["O", 0.3085, 0.7444, 0.8434], ["O", 0.6233, 0.428, 0.4771], ["O", 0.7639, 0.4367, 0.8433], ["Ga", 0.3229, 0.8287, 0.2677], ["Ga", 0.4707, 0.7079, 0.3604], ["Ga", 0.0904, 0.7006, 0.7282], ["O", 0.1577, 0.829, 0.5087], ["Ga", 0.4417, 0.3134, 0.6166], ["Ga", 0.2891, 0.001, 0.4734], ["O", 0.664, 0.9741, 0.49], ["O", 0.9216, 0.2475, 0.464], ["O", 0.9099, 0.6389, 0.459], ["Ga", 0.8089, 0.7944, 0.5853], ["O", 0.9046, 0.909, 0.7267], ["O", 0.1426, 0.2052, 0.3902], ["O", 0.5881, 0.3725, 0.3537], ["O", 0.0595, 0.6726, 0.8023], ["O", 0.8617, 0.4296, 0.3799], ["O", 0.1075, 0.855, 0.6914], ["Ga", 0.7556, 0.448, 0.3105], ["Ga", 0.6306, 0.1241, 0.7669], ["Ga", 0.7601, 0.7075, 0.3004], ["Ga", 0.1066, 0.095, 0.5634], ["Ga", 0.5653, 0.2956, 0.4194], ["Ga", 0.1678, 0.3215, 0.6463], ["O", 0.6452, 0.1837, 0.421], ["O", 0.13, 0.5854, 0.6881], ["O", 0.5685, 0.8843, 0.3916], ["O", 0.8694, 0.4024, 0.544], ["Ga", 0.1824, 0.5743, 0.3258], ["O", 0.8259, 0.1624, 0.3466], ["Ga", 0.8946, 0.269, 0.2819], ["O", 0.0493, 0.1281, 0.6744], ["O", 0.6849, 0.6099, 0.7647], ["O", 0.7682, 0.9261, 0.82], ["O", 0.1107, 0.9111, 0.396], ["Ga", 0.9467, 0.6182, 0.3914], ["O", 0.0532, 0.3695, 0.6061], ["Ga", 0.1075, 0.0251, 0.7367], ["O", 0.1581, 0.4251, 0.8162], ["O", 0.8099, 0.2225, 0.7955], ["O", 0.5331, 0.3839, 0.6853], ["O", 0.341, 0.9104, 0.4198], ["Ga", 0.9932, 0.3378, 0.5306], ["O", 0.3782, 0.1749, 0.4292], ["O", 0.4847, 0.6398, 0.4768], ["O", 0.5523, 0.1024, 0.6984], ["Ga", 0.5482, 0.8007, 0.5176], ["O", 0.0659, 0.1647, 0.7804], ["Ga", 0.5063, 0.4905, 0.5052], ["O", 0.1478, 0.6579, 0.2601], ["Ga", 0.2912, 0.5291, 0.4586], ["O", 0.0067, 0.4848, 0.8893], ["O", 0.0306, 0.914, 0.5903], ["O", 0.0779, 0.3851, 0.3144], ["Ga", 0.3108, 0.5998, 0.6969], ["Ga", 0.4605, 0.0076, 0.5722], ["Ga", 0.5254, 0.6244, 0.623], ["O", 0.1349, 0.6903, 0.3719], ["Ga", 0.8877, 0.0002, 0.263], ["O", 0.3188, 0.9383, 0.6236], ["O", 0.8552, 0.8248, 0.2388], ["O", 0.7679, 0.0488, 0.7051], ["O", 0.6842, 0.924, 0.2861], ["Ga", 0.7157, 0.5502, 0.6952], ["O", 0.7064, 0.6651, 0.6471], ["O", 0.3647, 0.7068, 0.3045], ["O", 0.2865, 0.9287, 0.3162], ["O", 0.8445, 0.6574, 0.5539], ["O", 0.2963, 0.1199, 0.7117], ["Ga", 0.9714, 0.7949, 0.5043], ["O", 0.3397, 0.3385, 0.787], ["O", 0.5858, 0.6398, 0.344], ["O", 0.8479, 0.8814, 0.3336], ["O", 0.5408, 0.231, 0.7871], ["O", 0.1916, 0.3881, 0.7164], ["Ga", 0.6369, 0.9338, 0.6522], ["O", 0.6606, 0.5274, 0.2682], ["O", 0.9058, 0.1567, 0.233], ["Ga", 0.3507, 0.9874, 0.696], ["O", 0.8093, 0.9378, 0.6287], ["O", 0.452, 0.3254, 0.8895], ["O", 0.2978, 0.5657, 0.3892], ["Ga", 0.8008, 0.5018, 0.5126], ["O", 0.492, 0.7605, 0.6603], ["Si", 0.2228, 0.8666, 0.3725], ["Si", 0.3925, 0.8032, 0.7873], ["O", 0.1578, 0.5255, 0.5036], ["O", 0.8726, 0.6415, 0.3309], ["O", 0.2997, 0.838, 0.7424], ["Ga", 0.746, 0.9688, 0.3601], ["O", 0.8049, 0.3907, 0.6543], ["Si", 0.1919, 0.3343, 0.7765], ["Ga", 0.0192, 0.0061, 0.3701], ["O", 0.1257, 0.8293, 0.8907], ["Ga", 0.1663, 0.2764, 0.3204], ["Ga", 0.1232, 0.8335, 0.6202], ["O", 0.6333, 0.0551, 0.6033], ["Si", 0.0654, 0.8153, 0.8318], ["Ga", 0.8891, 0.1085, 0.8125], ["Ga", 0.5075, 0.4589, 0.3131], ["O", 0.516, 0.4726, 0.5759], ["Ga", 0.2441, 0.2188, 0.4467], ["O", 0.4664, 0.9473, 0.2275], ["O", 0.318, 0.3831, 0.4818], ["Ga", 0.1515, 0.5718, 0.8457], ["Ga", 0.839, 0.2665, 0.4053], ["O", 0.0628, 0.0907, 0.301], ["Ga", 0.8559, 0.3277, 0.8639], ["O", 0.8843, 0.5841, 0.7262], ["O", 0.8705, 0.886, 0.5129], ["Ga", 0.1999, 0.694, 0.5359], ["O", 0.0848, 0.6591, 0.5946], ["Ga", 0.7816, 0.798, 0.7838], ["O", 0.8946, 0.7531, 0.8304], ["Ga", 0.5411, 0.0003, 0.4432], ["O", 0.3957, 0.6715, 0.76], ["O", 0.9927, 0.161, 0.5397], ["O", 0.9161, 0.1915, 0.879], ["Ga", 0.6605, 0.2201, 0.6395], ["O", 0.1417, 0.9524, 0.7965], ["Ga", 0.99, 0.4842, 0.633], ["O", 0.5314, 0.9519, 0.7965], ["O", 0.8172, 0.3707, 0.2645], ["Ga", 0.8283, 0.5752, 0.7966], ["Si", 0.887, 0.0134, 0.6839], ["O", 0.5152, 0.2053, 0.5977], ["O", 0.3922, 0.8038, 0.545], ["O", 0.3395, 0.5056, 0.6405], ["H", 0.6302, 0.9604, 0.2685], ["H", 0.4845, 0.9021, 0.1984], ["H", 0.0597, 0.6552, 0.2544], ["H", 0.8233, 0.793, 0.2029], ["H", 0.9309, 0.157, 0.9122], ["H", 0.2173, 0.8368, 0.892], ["H", 0.3929, 0.3352, 0.8633], ["H", 0.6254, 0.1144, 0.898]]}, "definitions": "The barrier for holes is the channel's valence edge less the insulator's, and that for electrons is the insulator's conduction edge less the channel's. By our own rule, the glass's valence edge passes over one filled level for every 20 anions, which in oxides usually puts it 0.2 to 0.7 eV under the highest, and with nitrogen can put it further. Its conduction edge passes over up to as many empty levels that are spread over fewer than ten atoms.", "run_times": ["r²SCAN and HSE06 on the channel in our DFT code, 2 runs (3 to 12 atoms): 8 to 30 s each on 16 vCPUs (AMD EPYC, Intel Xeon).", "melt, quench and vibrations of the glass with PET-MAD, 6 runs (125 atoms): 2,671 to 3,158 s each on 4 vCPUs (AMD EPYC).", "r²SCAN relaxation of the glass in our DFT code, 6 runs (125 atoms): 157 to 601 s each on 16 vCPUs (AMD EPYC, Intel Xeon).", "levels of the glass in our DFT code, once with HSE06 and twice with dielectric-dependent PBE0, 6 runs (125 atoms): 372 to 672 s each on 16 vCPUs (AMD EPYC).", "melt and quench of the film with PET-MAD, 16 runs (147 atoms): 2,360 to 4,564 s each on 4 vCPUs (AMD EPYC).", "relaxation of the sheet on the film with PET-MAD and D3, 16 runs (183 atoms): 611 to 953 s each on 4 vCPUs (AMD EPYC).", "r²SCAN+rVV10 relaxation of the stack in our DFT code, 16 runs (183 atoms): 59 to 314 s each on 16 vCPUs (AMD EPYC)."]}